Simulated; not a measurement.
{"formula": "Fe6Al2C", "space_group": "P4/mmm", "property": "magnetic moments under pressure", "method": {"name": "r²SCAN, from cells of slightly less and more volume with the shape and atoms relaxed, at 0 K", "program": "dft", "known_error": "In our tests of r²SCAN on three strongly magnetic metals, the net moment's fall with pressure was within 12% of the measured one in two of them, but three times too small in YFe₂, and in 29 crystals whose d ln m/d ln V was 1 or more, another meta-GGA found no magnetic order in half, and typically differed by a factor of two in the rest."}, "notes": ["The remaining notes are on the crystal's structure and ground state.", "r²SCAN puts the magnetic metals Cr, Fe and Co too low in energy beside many of their compounds, so one that has been made can seem unstable, most of all where that element is among its competing phases.", "r²SCAN can give a metal moments that are too large, or that the real one lacks, and can choose the wrong order."], "caution": "The crystal's structure or ground state is in some doubt; see the notes after the results.", "structure": {"cell": {"a": 3.85, "c": 7.013}, "sites": [["Fe", "2e", 0, 0.5, 0.5], ["Fe", "2f", 0, 0.5, 0], ["Fe", "2g", 0, 0, 0.2771], ["Al", "2h", 0.5, 0.5, 0.252], ["C", "1a", 0, 0, 0]], "relaxed_in": "r²SCAN", "starting_structure": "a calculated one, made by putting other elements into a structure from the Materials Project or the Crystallography Open Database and relaxing it with the learned potential PET-OMat"}, "values": {"log_moment_slope_with_log_volume": 0.95, "hydrostatic_bulk_modulus_GPa": 158}, "ground_state": {"method": "r²SCAN", "program": "dft", "energy_above_hull_meV_per_atom": 87, "magnetic_order": "ferrimagnetic", "kind_of_order_is_decided_in_this_method": false}, "notes_on_the_results": {"notes": ["With 2% less and more volume (steps of 0.02 in ln V), and the shape and atoms relaxed, in the same magnetic order, the pressure changes by +3.30 and −3.03 GPa, which is a bulk modulus of 158 GPa. Each 1% of volume changes a by 0.29% and c by 0.42%.", "The integral of the spin density's size, which is 1.82 μB per atom, changes by −1.93% when squeezed and by +1.87% when stretched, so d ln m/d ln V is 0.95. The net moment changes by −0.055 and +0.053 μB per formula unit.", "The remaining notes are on the crystal's structure and ground state.", "The magnetic order is undecided, since the lowest states are too close to rank with confidence."]}, "run_times": {"this_property": ["r²SCAN relaxation in a fixed cell, 7 runs (9 atoms, 810 k-points, spin-polarised): from 14 s (3 steps) to 22 s (4 steps) on 16 vCPUs (AMD EPYC), summing to 2.0 min."]}}